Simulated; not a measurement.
{"step": "cyclo[CH(SiCl2)CHCHCHCH]* → (Cp)* + SiCl2*", "abbreviations": {"Cp": "cyclopentadienyl, C5H5"}, "face": "NbSi₂(10-12)", "about": "Part of a network of reactions for the thermal atomic layer deposition of NbSi2 on itself. The slab was cut from the crystal at rev-vdW-DF2's lattice (a = 4.810, c = 6.607 Å), and is 7.6 Å thick, with its lowest 52% of atoms held and Si outermost. In rev-vdW-DF2 it had the lowest surface energy, by only 1 to 3%, of 24 endings of 6 low-index faces that aren't polar, each in its smallest cell, at chemical potentials midway between those of the film's equilibria with its two neighbouring solids. In rev-vdW-DF2's tests of this slab with Cl, CO and an adatom, a finer k-mesh than the energies' moved an energy of adsorption by up to 0.006 eV (0.5%), a wider cell (where the site was the same) by 0.01 eV (1.0%), and more held layers by 0.03 eV (2.5%), where the percentages are of those energies' mean size.", "method": "Plane-wave PAW DFT in our DFT code. rev-vdW-DF2 made the structures and vibrations, from starts that learned potentials proposed, and r²SCAN+rVV10, optB88-vdW and RPBE are single points on those structures. optB88-vdW is close kin to rev-vdW-DF2, so their agreement shows little, and RPBE has no dispersion, so it binds large fragments too weakly. A star marks what is adsorbed. Each fragment is alone in its cell on a clean face, where a film that grows is crowded and rough. Energies are electronic, with no zero-point energy unless they say so. The slab is Nb27Si60, with its lowest 45 atoms held, in a cell of 1.53 nm² by 25 Å, with a dipole correction. Its k-mesh is 2×2 shifted for structures and 3×3 shifted for energies, which are extrapolated from a Gaussian smearing of 0.2 eV. Each energy had a search for lower electronic states. rev-vdW-DF2's also tested for a magnet, and the other methods have spin only where it found one. Wavenumbers are with the slab held still, so by the reduced mass the stretch of a bond to one of its atoms is too low, by up to about half where that atom is much the lighter. Reactants and products are each at their lowest found, and apart, from runs that aren't among those timed here. Atoms count as bonded within 1.22 times the sum of their covalent radii plus 0.1 Å, and hollows of different stacking aren't told apart.", "search": "The learned potential PET-MAD began 18 scans and 40 guesses with the bonds half made, and refined the lowest, which it also tried at 24 other places. Another learned potential climbed from 32 copies of the lowest tops. DFT tried 4 of the lowest paths, and a lower one may exist. Moves between sites and conformers are taken to be faster than the step. One calculator jumped between all these structures, which is the likely cause of any warning on its trajectory's energy.", "known_errors": ["Against 15 barriers of small molecules on Ru, Rh, Ir and NiAl, derived from measurements (three are those of functionals that match molecular beams, one of them RPBE), the mean absolute error was 0.41 eV (46% of the mean size) in rev-vdW-DF2, 0.50 (55%) in r²SCAN+rVV10, 0.35 (39%) in optB88-vdW and 0.16 (18%) in RPBE. On average rev-vdW-DF2 put the 7 from the gas 0.56 eV (77%) too low, the 5 splittings on the surface 0.29 eV (31%) too low and the 3 recombinations 0.28 eV (22%) too high. In rev-vdW-DF2, 29 differences between them of over 0.2 eV (0.87 on average) were 58% off, and 86% had the right sign. So rev-vdW-DF2 missed our pass mark (0.2 eV and 25%, with differences under 50% off and 85% right in sign). RPBE met it. Trends between faces are barely tested. No measured case had a halogen, a precursor or a large ligand, or was on Mo or a silicide.", "A random 162 steps were searched again on PET-MAD alone, about three times as hard and from another seed. In rev-vdW-DF2 its top was over 0.1 eV lower (about 14% of a typical barrier) in 24, and that much higher in 11. Only 10 of the lower ones were converged saddles that lead to the products, and those were at most 0.5 eV lower.", "As a test of the program alone, VASP made r²SCAN+rVV10 single points on the same structures for 1099 steps of smaller fragments without spin. Its barriers differed from our DFT code's by a mean 0.004 eV (0.6% of their mean size), and by at most 0.03."], "outcome": "The top is a saddle that was converged on DFT's forces, with a negative curvature along its mode. DFT relaxations from its two sides gave the structures before and after it. Those could stop at 0.05 eV/Å, so either may be a shelf and no true minimum.", "top_above_the_reactants_eV": {"rev-vdW-DF2": 0.74, "r²SCAN+rVV10": 0.8, "optB88-vdW": 0.76, "RPBE": 0.57, "range": "0.23 eV, 32% of their mean size (0.06 eV without RPBE)"}, "reaction_energy_eV": {"rev-vdW-DF2": 0.29, "r²SCAN+rVV10": 0.25, "optB88-vdW": 0.23, "RPBE": -0.28, "range": "0.57 eV, 217% of their mean size (0.06 eV without RPBE)", "signs": "differ, but only by RPBE's"}, "rates": {"about": "By transition-state theory, at kT/h over the highest in free energy of the top and the two sides, with no tunnelling, diffusion or count of equivalent paths. Where two fragments meet, a constant is per site, and is to be multiplied by both coverages. The adsorbate's atoms vibrate harmonically on a rigid slab, with imaginary modes and those under 50 cm⁻¹ raised to that, which understates the entropy of what is loosely bound.", "°C": [200, 300, 400], "forward": {"rev-vdW-DF2_zero_point_change_to_the_top_eV": -0.07, "rev-vdW-DF2_prefactor_over_the_top_at_300_°C_per_s": "8.1e+13", "log10_rate_constant_per_s": {"rev-vdW-DF2": [6.7, 8.0, 9.0], "r²SCAN+rVV10": [6.0, 7.4, 8.5], "optB88-vdW": [6.4, 7.8, 8.8], "RPBE": [8.5, 9.5, 10.2], "range": [2.5, 2.1, 1.7], "range_without_RPBE": [0.7, 0.6, 0.5]}}, "backward": {"rev-vdW-DF2_zero_point_change_to_the_top_eV": -0.04, "rev-vdW-DF2_prefactor_over_the_top_at_300_°C_per_s": "1.2e+12", "log10_rate_constant_per_s": {"rev-vdW-DF2": [7.8, 8.6, 9.1], "r²SCAN+rVV10": [6.7, 7.6, 8.3], "optB88-vdW": [6.8, 7.8, 8.4], "RPBE": [3.5, 5.0, 6.1], "range": [4.3, 3.6, 3.0], "range_without_RPBE": [1.1, 1.0, 0.8]}}}, "in_rev-vdW-DF2": {"apart": {"cyclo[CH(SiCl2)CHCHCHCH]*": "Si to 2 Nb and 1 Si; Cl to 1 Nb; C to 1 Si (×2); C to 1 Nb (×2)", "(Cp)*": "C to 1 Nb (×2); C to 1 Si", "SiCl2*": "Si to 1 Nb and 1 Si"}, "along_the_path": {"before": {"eV_against_the_top_on_the_structures_mesh": -0.34, "parting_Si2–C4_Å": 1.97, "bonded": "Cl to 1 Nb; Si to 1 Nb and 1 Si; C to 1 Nb and 1 Si; H to 1 Nb; C to 1 Si"}, "top": {"eV_against_the_top_on_the_structures_mesh": 0.0, "parting_Si2–C4_Å": 2.84, "bonded": "Cl to 1 Nb; Si to 1 Nb and 1 Si; C to 1 Nb and 1 Si; H to 1 Nb; C to 1 Si"}, "after": {"eV_against_the_top_on_the_structures_mesh": 0.0, "parting_Si2–C4_Å": 3.07, "bonded": "Cl to 1 Nb; Si to 1 Nb and 1 Si; C to 1 Nb and 1 Si; H to 1 Nb; C to 1 Si"}}, "at_the_top": {"bonds_to_the_slab_Å": {"Cl1–Nb(s)": [2.74], "Si2–Nb(s)": [2.53], "Si2–Si(s)": [2.54], "C10–Si(s)": [2.21], "C10–Nb(s)": [2.51], "H11–Nb(s)": [2.15], "C12–Si(s)": [2.12]}, "own_bonds_Å": {"Cl1–Si2": 2.28, "Si2–Cl3": 2.09, "C4–C6": 1.41, "C6–C8": 1.4, "C8–C10": 1.44, "C4–C12": 1.43, "C10–C12": 1.48}, "bader_charge_e": -0.97, "bader_charges_e": {"Cl1": -0.67, "Si2": 1.04, "Cl3": -0.73, "C4": -0.08, "C6": -0.03, "C8": -0.06, "C10": -0.36, "C12": -0.34}, "work_function_eV": {"clean": 4.98, "with_it": 4.54}, "d_band_centre_of_the_bonded_atoms_when_clean_eV": 0.63, "largest_move_of_a_slab_atom_Å": 0.29, "wavenumbers_cm-1": "58i 57 64 78 111 124 138 148 154 174 178 193 268 291 500 564 581 742 758 787 803 826 882 899 925 1021 1034 1062 1087 1186 1273 1334 1405 1418 2627 3087 3094 3125 3149", "structure_Å": "Cl1 0.00 0.00 1.78; Si2 -0.78 2.07 1.24; Cl3 -1.89 2.61 2.94; C4 1.48 2.62 2.87; H5 0.91 2.01 3.57; C6 1.42 4.02 2.77; H7 0.69 4.65 3.27; C8 2.44 4.47 1.92; H9 2.69 5.51 1.72; C10 3.18 3.33 1.45; H11 4.31 3.38 1.40; C12 2.55 2.14 2.06; H13 3.07 1.19 2.20; Nb(s) 1.13 -0.27 -0.70; Nb(s) -0.20 2.67 -1.15; Si(s) -2.68 1.52 -0.35; Nb(s) 4.40 3.34 -0.75; Si(s) 2.10 2.10 -0.02"}}, "run_times": ["a search for a fragment's poses with the learned potential PET-MAD (100 atoms): 673 s on 16 vCPUs (AMD EPYC).", "a search for a step's saddles with the learned potential PET-MAD (100 atoms): 859 s on 16 vCPUs (Intel Xeon).", "rev-vdW-DF2 search for a saddle and its ends in our DFT code, with the learned potential PET-MAD choosing the steps, 2 runs (100 atoms): 375 to 2,348 s each on 16 vCPUs (AMD EPYC, Intel Xeon).", "rev-vdW-DF2 relaxation of a slab in our DFT code (87 atoms): 33 s on 16 vCPUs (AMD EPYC).", "rev-vdW-DF2 single point on a slab in our DFT code, with a search for lower electronic states, 3 runs (87 to 100 atoms): 16 to 461 s each on 16 vCPUs (AMD EPYC, Intel Xeon).", "r²SCAN+rVV10 single point on a slab in our DFT code, with a search for lower electronic states, 2 runs (87 to 100 atoms): 89 to 229 s each on 16 vCPUs (AMD EPYC, Intel Xeon).", "optB88-vdW single point on a slab in our DFT code, with a search for lower electronic states, 2 runs (87 to 100 atoms): 48 to 50 s each on 16 vCPUs (AMD EPYC).", "RPBE single point on a slab in our DFT code, with a search for lower electronic states, 2 runs (87 to 100 atoms): 24 to 39 s each on 16 vCPUs (AMD EPYC).", "searches for saddles and their ends with a learned potential, and not DFT (100 atoms): 28 s on one shared H100.", "rev-vdW-DF2 force constants of an adsorbate by finite differences in our DFT code, 3 runs (100 atoms): 421 to 883 s each on 16 vCPUs (AMD EPYC, Intel Xeon)."]}